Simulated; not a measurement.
{"formula": "TiFeCo2", "space_group": "P4/mmm", "property": "relaxed structure and formation energy", "method": {"name": "r²SCAN", "program": "dft", "known_error": "On magnetic metals in our tests, it missed measured formation enthalpies by 0.08 eV per atom and volumes by 2% on average. Its competing phases and elements may have used any of our builds. Put on one zero, their energies agreed within 0.13 meV per atom in nine of ten, but about one magnetic run in fifty ended in another state."}, "notes": ["A learned potential took the relaxation's first steps, and DFT finished it. No distortion of lower symmetry was looked for, except any that an order of spins or orbitals brings, so the crystal may be unstable against one.", "The hull is built from a list of measured and predicted phases of these elements, in the same method. Most of those were relaxed by a learned potential and then loosely by DFT, which in a few left the potential's cell as it was.", "In our tests the cohesive energies of 22 transition metals missed by 0.4 eV per atom on average, and a compound carries its elements' errors in proportion.", "The states at the Fermi level are averaged over about 0.1 eV.", "The formation energy is relative to ω-Ti (lower in r²SCAN than its usual form), ferromagnetic bcc Fe and ferromagnetic fcc Co (lower in r²SCAN than its usual form).", "r²SCAN puts the magnetic metals Cr, Fe and Co too low in energy beside many of their compounds, so one that has been made can seem unstable, most of all where that element is among its competing phases. In our tests, the formation energies of CoSb, Co₂P, Zr₂Co, HfCo₂, FeGe, FeSi and Cr₃Si lay about 0.1 to 0.2 eV per atom above measured ones, but those of Pt's alloys with Cr or Fe (CrPt₃, FePt, FePt₃ and Fe₃Pt) lay about as far below.", "r²SCAN can give a metal moments that are too large, or that the real one lacks, and can choose the wrong order."], "values": {"formation_energy_eV_per_atom": -0.3, "energy_above_hull_meV_per_atom": 13, "cohesive_energy_eV_per_atom": 5.0, "band_gap_eV": 0.0, "states_at_fermi_level_per_eV_per_atom": 0.34, "unenhanced_sommerfeld_coefficient_mJ_per_K2_per_mol_of_atoms": 0.81, "density_g_per_cm3": 7.42, "volume_Å3_per_atom": 12.4, "magnetic_order": "ferromagnetic", "kind_of_order_is_decided_in_this_method": true, "net_moment_μB_per_formula_unit": 5.7, "dimensions_of_bonding": 3, "is_polar": false, "nearest_neighbours_Å": {"Fe–Co": 2.48, "Ti–Co": 2.57}, "neighbours": {"Ti": "8 Co at 2.57 Å, 2 Fe at 2.90 Å and 4 Ti at 2.93 Å", "Fe": "8 Co at 2.48 Å, 2 Ti at 2.90 Å and 4 Fe at 2.93 Å", "Co": "4 Fe at 2.48 Å, 4 Ti at 2.57 Å and 5 Co (1 at 2.75 and 4 at 2.93 Å)"}, "lowest_mixture_of_other_formulas": [{"formula": "FeCo", "space_group": "Pm-3m", "share_of_atoms": 0.5, "formation_energy_eV_per_atom": -0.219, "structure_is_from": "the Materials Project"}, {"formula": "TiCo", "space_group": "Pm-3m", "share_of_atoms": 0.5, "formation_energy_eV_per_atom": -0.408, "structure_is_from": "the Materials Project"}], "energy_above_that_mixture_meV_per_atom": 13}, "structure": {"cell": {"a": 2.925, "c": 5.797}, "sites": [["Ti", "1a", 0, 0, 0], ["Fe", "1b", 0, 0, 0.5], ["Co", "2h", 0.5, 0.5, 0.2627]], "relaxed_in": "r²SCAN", "before_relaxation": {"source": "a calculated one from the Alexandria database", "space_group": "P4/mmm", "cell": {"a": 2.936, "c": 5.745}, "sites": [["Ti", "1a", 0, 0, 0], ["Fe", "1b", 0, 0, 0.5], ["Co", "2h", 0.5, 0.5, 0.2607]]}}, "notes_on_the_results": {"notes": ["Another structure of this formula, one built by analogy with a form of TiMnCo₂, in space group Fm-3m, lies 6 meV per atom below the crystal. That structure has a formation energy of −0.307 eV per atom and 12.3 Å³ per atom, and is listed with 4 atoms in its primitive cell. On its own mesh of k-points, that structure's gap is zero in r²SCAN."]}, "run_times": {"relaxation_and_ground_state": ["The learned potential PET-OMat, first guess at the structure, which DFT may not use (4 atoms): 8 s on 4 vCPUs (Intel Xeon).", "r²SCAN single point, 2 runs (4 atoms, spin-polarised): 11 s (192 k-points) and 18 s (968 k-points, light settings) on 4 vCPUs (AMD EPYC).", "r²SCAN relaxation (4 atoms, 810 k-points, spin-polarised, 6 steps): 20 s on 4 vCPUs (AMD EPYC).", "r²SCAN relaxation, 3 runs (spin-polarised): from 14 s (4 atoms, 4,096 k-points, 4 steps) to 30 s (8 atoms, 400 k-points, 10 steps) on 16 vCPUs (AMD EPYC), summing to 59 s.", "r²SCAN single point, 16 runs: from 7 s (4 atoms, 1,024 k-points, spin-polarised, light settings) to 40 s (8 atoms, 484 k-points, spin-polarised, light settings) on 4 vCPUs (AMD EPYC), summing to 4.5 min.", "r²SCAN single point, 3 runs (spin-polarised, light settings): from 8 s (8 atoms, 500 k-points) to 14 s (16 atoms, 256 k-points) on 16 vCPUs (AMD EPYC), summing to 34 s.", "r²SCAN single point with band energies (4 atoms, 4,096 k-points, bands at 364 k-points, spin-polarised): 13 s on 16 vCPUs (AMD EPYC).", "Together these used 50 vCPU-minutes."]}}